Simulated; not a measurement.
{"material": "amorphous SiO₂/largely crystalline HfO₂ with an oxide layer of 50% Lu and 50% Sc", "family": "dipole layers between amorphous silica and largely crystalline hafnia", "design": {"dopant": "Sc", "codopant": "Lu", "share": 50}, "added_cations_1e14_per_cm2": {"Lu": 3.63, "Sc": 3.63}, "method": "Learned potentials made this structure. NEP89 quenched the two films, and PET-MAD relaxed them, and then, with every mass set to 25 u, melted the middle of the stack at 5000 K, held it at 3200 K for 4.5 ps, cooled it to 1400 K in 9 ps and then to 100 K, and relaxed it. r²SCAN at 500 eV (PAW, Γ point, dipole correction) then relaxed it for up to 12 steps, towards 0.12 eV/Å. Atoms tagged 0 stayed where the potentials put them, and those tagged 2 moved as one body. The undoped stacks' and crystalline oxides' values were calculated beforehand in the DFT code, with the same PAW files. A threshold shift is the vacuum step of a blank, which is the same stack with a layer of HfO₂, less this stack's.", "check_against_measurements": "This method missed its check: for six elements, differences between mean shifts were 0.32 V off, where 0.25 was allowed and predicting no change gives 0.44. That supports a large change's direction, and not its size. The other quantities are unchecked. No measured shift was compared for Lu. Measured with Sc alone, in other stacks: −0.05 V for a whole film of its oxide, with fixed charge taken out (Adachi et al., ECS Transactions 11(4), 157, 2007).", "limits": "There is no silicon channel, gate metal or fixed charge, and the layer was put at the interface by hand. The potentials have no explicit long-range electrostatics. PET-MAD's energies favour large dipoles more than r²SCAN's do, so it probably exaggerates differences between layers. The slab's free faces can set its gap. The melt's height is fixed by an assumed volume for each oxide, which the added thickness mostly repeats.", "note": "This is one small glass. Its step scatters from glass to glass by 0.6 to 1.2 V, depending on the layer, so only the mean of many is a prediction. A state's shares are as the DFT code divides it among the atoms, and another division would give other shares.", "zero_of_the_shifts": "The blank only adds HfO₂ to HfO₂, which should shift nothing, yet its vacuum step lies 0.26 ± 0.05 V from that of the stack with no layer, for an unknown cause. So the zero of these shifts is unsure by about that much, and those from the blank were mostly more negative than the measured ones. This layer's mean shift is negative from the blank and positive from the stack with no layer, so the calculation doesn't show which way it moves a threshold.", "threshold_shift_of_all_cells_V": {"mean": -0.151, "standard_error": 0.079, "cells": 128, "mean_from_the_stack_with_no_layer": 0.113}, "r2SCAN": {"vacuum_step_hafnia_less_silica_eV": -1.552, "slab_gap_eV": 3.943, "highest_filled_state_shares": {"O": 0.94, "Si": 0.0, "Hf": 0.04, "Sc": 0.0, "Lu": 0.01}, "lowest_empty_state_shares": {"O": 0.4, "Si": 0.0, "Hf": 0.55, "Sc": 0.05, "Lu": 0.0}, "threshold_shift_V": 0.213, "largest_force_left_eV_per_angstrom": 0.065, "dopants": {"Lu": {"effective_coordination_number": 5.65, "oxygen_bond_angstrom": 2.236, "share_of_its_oxygens_on_Si": 0.48, "share_of_its_oxygens_on_Hf": 0.48}, "Sc": {"effective_coordination_number": 4.73, "oxygen_bond_angstrom": 2.079, "share_of_its_oxygens_on_Si": 0.56, "share_of_its_oxygens_on_Hf": 0.39}}, "Si_O_Si_bridges": 41, "oxygens_on_one_Si": 14, "O_O_bonds": 0}, "structure_from_the_learned_potentials": {"cell_angstrom": [10.5, 10.5, 29.0], "elements": "O Si O O O O Si O O O Si O O O Si O O Si O Si O Si O O O Si O Si Si O Si Si O O O O Si O O O O O Si O O O O O Si Si Si Si O O O O O O O O Si O O Si Si Si O O Si O Si O Hf O O O Hf Hf Hf O O O Hf Hf O O O Hf Hf O O Hf O O O O Hf O O Hf Hf Hf O O O O O O Hf O Hf O O O O O Hf O Hf Hf O Hf O Hf O O O O O O Hf O Hf O O O O O Hf Hf O O O O O Sc O O O O O Sc O O O Lu O Sc Lu Sc Lu O O Lu", "tags": "10101111011001011011101010001011110111000010000100101010010000010110110022222221112212211212111112211222112221112121212121212121221122121211121111111111111111111111", "positions_angstrom": [[10.07, 1.424, 9.652], [9.276, 6.598, 8.777], [3.951, 0.34, 11.219], [2.996, 5.014, 5.06], [1.469, 2.574, 11.013], [1.809, 9.313, 10.968], [4.89, 7.628, 12.437], [3.347, 2.314, 12.885], [1.563, 6.036, 6.791], [8.853, 6.25, 10.296], [4.175, 0.957, 12.671], [9.256, 2.443, 7.345], [2.486, 1.594, 8.785], [2.94, 8.948, 15.836], [8.118, 1.306, 7.234], [8.695, 8.028, 12.314], [5.191, 6.043, 12.284], [5.619, 5.34, 8.331], [7.844, 1.947, 11.238], [3.338, 9.503, 10.492], [1.416, 8.896, 13.894], [3.418, 9.474, 7.314], [5.663, 3.509, 11.469], [8.483, 7.932, 8.259], [1.847, 5.139, 19.062], [4.455, 5.193, 5.763], [5.246, 6.572, 5.401], [1.819, 4.564, 6.128], [9.31, 0.172, 14.716], [4.248, 5.209, 7.421], [6.686, 2.545, 12.203], [1.052, 2.229, 9.494], [1.343, 4.077, 13.242], [4.29, 8.273, 11.062], [0.328, 7.123, 8.724], [9.691, 10.419, 13.141], [9.253, 6.583, 11.824], [3.238, 4.472, 11.399], [0.644, 3.569, 8.632], [4.739, 2.2, 7.477], [10.146, 8.079, 6.35], [4.772, 8.794, 6.738], [2.287, 3.38, 12.171], [6.522, 4.073, 7.812], [7.016, 1.912, 6.2], [3.622, 9.763, 8.917], [6.17, 6.789, 7.859], [8.352, 10.069, 10.453], [5.922, 2.996, 6.721], [5.887, 7.631, 6.486], [8.452, 1.069, 9.933], [8.675, 8.676, 6.833], [3.807, 10.373, 13.842], [8.685, 10.321, 6.882], [5.843, 1.212, 12.756], [0.257, 4.085, 6.024], [2.465, 3.141, 6.649], [0.318, 6.735, 12.217], [2.119, 8.528, 7.167], [7.323, 1.287, 8.648], [10.026, 3.853, 7.478], [3.101, 0.407, 6.581], [5.366, 3.873, 5.461], [7.953, 4.652, 14.038], [0.922, 7.451, 7.23], [2.981, 8.993, 14.211], [8.738, 5.344, 12.758], [9.201, 5.213, 7.878], [4.788, 4.853, 11.282], [5.231, 5.393, 9.849], [3.167, 1.871, 7.329], [7.318, 8.254, 5.996], [9.741, 2.394, 22.41], [8.386, 9.398, 23.871], [3.135, 5.893, 23.881], [8.385, 5.893, 23.872], [9.753, 5.892, 22.404], [7.084, 4.141, 23.51], [9.753, 9.395, 22.402], [10.018, 9.581, 20.303], [8.506, 1.192, 17.64], [3.756, 7.73, 13.601], [1.839, 7.643, 23.51], [7.09, 7.644, 23.502], [9.186, 4.381, 15.07], [8.327, 0.658, 21.92], [5.936, 2.396, 23.938], [7.117, 3.767, 19.929], [3.699, 7.82, 19.38], [3.077, 4.136, 21.929], [7.05, 1.857, 19.859], [1.831, 0.646, 23.518], [7.046, 7.706, 16.411], [4.302, 6.635, 17.776], [10.057, 5.96, 20.209], [10.123, 9.965, 15.926], [3.838, 10.395, 16.915], [0.683, 2.394, 23.94], [5.606, 4.141, 22.126], [5.559, 0.392, 19.407], [0.084, 4.11, 19.453], [4.501, 5.894, 22.408], [0.357, 4.141, 22.127], [5.945, 5.899, 23.93], [3.197, 3.544, 17.82], [9.646, 2.478, 20.353], [3.09, 7.646, 21.926], [5.605, 0.648, 22.126], [4.489, 2.395, 22.417], [1.746, 2.654, 19.771], [1.575, 0.331, 20.19], [4.207, 5.976, 20.321], [5.946, 9.392, 23.932], [0.372, 0.76, 18.65], [5.616, 7.645, 22.114], [8.538, 4.169, 18.653], [7.084, 0.646, 23.509], [4.5, 2.309, 20.321], [4.5, 9.395, 22.41], [8.709, 2.938, 16.625], [3.127, 2.397, 23.898], [0.303, 7.744, 19.479], [8.328, 4.135, 21.922], [3.558, 4.054, 19.803], [0.694, 5.897, 23.934], [2.905, 0.513, 18.592], [3.135, 9.397, 23.882], [5.588, 4.253, 18.794], [0.357, 0.648, 22.127], [3.076, 0.657, 21.931], [1.723, 2.065, 17.703], [4.309, 4.806, 15.968], [1.832, 4.141, 23.517], [8.378, 2.396, 23.889], [1.51, 6.06, 15.656], [0.368, 7.644, 22.117], [4.762, 9.143, 18.116], [8.341, 7.646, 21.916], [8.846, 0.733, 19.559], [2.754, 5.584, 17.123], [4.557, 9.439, 20.404], [0.693, 9.391, 23.933], [1.865, 7.472, 18.073], [7.306, 9.909, 19.128], [9.648, 7.2, 14.862], [7.734, 7.645, 14.531], [6.923, 5.742, 14.617], [7.278, 3.291, 13.489], [1.962, 8.91, 20.024], [5.394, 1.105, 17.457], [7.859, 9.828, 14.786], [0.362, 8.876, 12.235], [6.819, 3.596, 16.452], [6.207, 8.388, 12.975], [9.738, 8.123, 17.892], [0.663, 8.093, 16.102], [0.191, 3.387, 17.479], [4.853, 3.007, 16.697], [8.137, 9.375, 17.118], [0.293, 5.523, 14.12], [6.067, 5.782, 16.705], [2.99, 1.614, 16.188], [9.106, 1.722, 15.082], [7.611, 9.919, 12.382]]}, "structure_after_r2SCAN": {"cell_angstrom": [10.5, 10.5, 29.0], "elements": "O Si O O O O Si O O O Si O O O Si O O Si O Si O Si O O O Si O Si Si O Si Si O O O O Si O O O O O Si O O O O O Si Si Si Si O O O O O O O O Si O O Si Si Si O O Si O Si O Hf O O O Hf Hf Hf O O O Hf Hf O O O Hf Hf O O Hf O O O O Hf O O Hf Hf Hf O O O O O O Hf O Hf O O O O O Hf O Hf Hf O Hf O Hf O O O O O O Hf O Hf O O O O O Hf Hf O O O O O Sc O O O O O Sc O O O Lu O Sc Lu Sc Lu O O Lu", "tags": "10101111011001011011101010001011110111000010000100101010010000010110110022222221112212211212111112211222112221112121212121212121221122121211121111111111111111111111", "positions_angstrom": [[10.106, 1.4, 9.627], [9.276, 6.598, 8.777], [4.16, 0.314, 11.163], [2.996, 5.014, 5.06], [1.508, 2.579, 11.0], [1.985, 9.299, 11.033], [5.041, 7.596, 12.42], [3.444, 2.25, 12.828], [1.563, 6.036, 6.791], [8.893, 6.241, 10.297], [4.329, 0.934, 12.617], [9.256, 2.443, 7.345], [2.486, 1.594, 8.785], [3.163, 8.958, 15.808], [8.118, 1.306, 7.234], [8.856, 8.0, 12.315], [5.32, 6.006, 12.288], [5.619, 5.34, 8.331], [7.959, 1.977, 11.209], [3.488, 9.474, 10.496], [1.589, 8.88, 13.897], [3.418, 9.474, 7.314], [5.786, 3.506, 11.468], [8.483, 7.932, 8.259], [2.314, 5.09, 18.887], [4.455, 5.193, 5.763], [5.246, 6.572, 5.401], [1.819, 4.564, 6.128], [9.5, 0.162, 14.65], [4.248, 5.209, 7.421], [6.822, 2.556, 12.196], [1.068, 2.228, 9.488], [1.495, 4.025, 13.253], [4.459, 8.245, 11.036], [0.328, 7.123, 8.724], [9.847, 10.388, 13.073], [9.397, 6.557, 11.798], [3.34, 4.428, 11.39], [0.644, 3.569, 8.632], [4.739, 2.2, 7.477], [10.146, 8.079, 6.35], [4.772, 8.794, 6.738], [2.387, 3.332, 12.144], [6.522, 4.073, 7.812], [7.016, 1.912, 6.2], [3.622, 9.763, 8.917], [6.17, 6.789, 7.859], [8.358, 10.067, 10.417], [5.922, 2.996, 6.721], [5.887, 7.631, 6.486], [8.487, 1.064, 9.911], [8.675, 8.676, 6.833], [3.992, 10.336, 13.778], [8.685, 10.321, 6.882], [5.98, 1.229, 12.763], [0.257, 4.085, 6.024], [2.465, 3.141, 6.649], [0.474, 6.707, 12.136], [2.119, 8.528, 7.167], [7.323, 1.287, 8.648], [10.026, 3.853, 7.478], [3.101, 0.407, 6.581], [5.366, 3.873, 5.461], [8.176, 4.622, 14.014], [0.922, 7.451, 7.23], [3.157, 8.98, 14.184], [8.906, 5.307, 12.711], [9.201, 5.213, 7.878], [4.882, 4.829, 11.289], [5.264, 5.394, 9.85], [3.167, 1.871, 7.329], [7.318, 8.254, 5.996], [10.206, 2.447, 22.284], [8.851, 9.451, 23.744], [3.6, 5.947, 23.754], [8.851, 5.946, 23.746], [10.219, 5.946, 22.277], [7.55, 4.194, 23.383], [10.219, 9.448, 22.275], [10.428, 9.649, 20.194], [8.908, 1.215, 17.562], [3.894, 7.701, 13.568], [2.304, 7.696, 23.384], [7.556, 7.697, 23.375], [9.451, 4.366, 14.996], [8.792, 0.711, 21.794], [6.401, 2.449, 23.812], [7.636, 3.846, 19.859], [4.07, 7.866, 19.284], [3.543, 4.189, 21.803], [7.47, 1.938, 19.765], [2.296, 0.699, 23.391], [7.368, 7.66, 16.418], [4.614, 6.612, 17.685], [10.532, 5.978, 20.089], [10.315, 9.927, 15.835], [4.264, 10.365, 16.789], [1.149, 2.447, 23.813], [6.072, 4.194, 21.999], [5.926, 0.519, 19.292], [0.544, 4.124, 19.3], [4.967, 5.947, 22.281], [0.823, 4.194, 22.001], [6.411, 5.952, 23.804], [3.73, 3.514, 17.685], [10.09, 2.52, 20.224], [3.555, 7.699, 21.8], [6.07, 0.701, 21.999], [4.954, 2.448, 22.29], [2.195, 2.672, 19.637], [2.024, 0.41, 20.057], [4.595, 6.054, 20.222], [6.412, 9.445, 23.805], [0.842, 0.786, 18.506], [6.082, 7.698, 21.987], [9.003, 4.201, 18.503], [7.549, 0.7, 23.382], [4.947, 2.351, 20.182], [4.966, 9.449, 22.283], [9.071, 2.941, 16.552], [3.592, 2.45, 23.772], [0.678, 7.813, 19.398], [8.793, 4.188, 21.795], [4.055, 4.124, 19.65], [1.159, 5.95, 23.808], [3.398, 0.559, 18.476], [3.6, 9.45, 23.755], [6.111, 4.466, 18.833], [0.823, 0.701, 22.0], [3.542, 0.711, 21.804], [2.183, 2.092, 17.57], [4.675, 4.815, 15.825], [2.298, 4.194, 23.39], [8.843, 2.449, 23.763], [1.785, 6.081, 15.569], [0.833, 7.698, 21.991], [5.141, 9.11, 17.97], [8.806, 7.699, 21.79], [9.248, 0.774, 19.462], [3.11, 5.572, 16.964], [4.99, 9.495, 20.27], [1.159, 9.444, 23.806], [2.175, 7.465, 18.015], [7.67, 9.985, 19.08], [9.888, 7.188, 14.813], [7.969, 7.615, 14.512], [7.186, 5.724, 14.627], [7.435, 3.282, 13.485], [2.372, 8.976, 19.923], [5.812, 1.105, 17.296], [8.032, 9.837, 14.75], [0.519, 8.839, 12.252], [7.154, 3.552, 16.402], [6.354, 8.345, 12.977], [10.041, 8.167, 17.856], [0.914, 8.09, 16.07], [0.642, 3.385, 17.326], [5.176, 2.935, 16.342], [8.398, 9.371, 17.09], [0.523, 5.538, 14.076], [6.421, 5.732, 16.769], [3.42, 1.603, 16.026], [9.356, 1.722, 14.986], [7.738, 9.877, 12.374]]}, "run_times": ["melt and quench of 2 cells with the learned potential PET-MAD, 64 runs (164 atoms): 2,068 to 5,318 s each on 4 vCPUs (AMD EPYC, Intel Xeon).", "r²SCAN relaxation, 128 runs (164 atoms): 130 to 958 s each on 16 vCPUs (AMD EPYC, Intel Xeon).", "HSE06 single point, 4 runs (164 atoms): 495 to 709 s each on 16 vCPUs (AMD EPYC)."]}